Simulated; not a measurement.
{"formula": "AgZnGaTe3", "space_group": "Cm", "property": "point defect", "of": {"defect": "Si on Ga's site"}, "method": {"name": "r²SCAN+rVV10 supercell at one k-point, searched from several starting structures in PBEsol, corrected for its size, and set against HSE06's band edges", "program": "VASP 6.6.1, with our DFT code for the band edges and the permittivity, and pydefect 0.10.1 for the correction", "known_error": "Twenty donors' levels were 0.15 eV from measured ones on average, but the seven deeper than 0.1 eV were 0.4 off and the worst 1.4; formation energies were 0.5 eV off for Schottky and Frenkel pairs, nearly all in halides, and a like calculation of neutral oxygen vacancies was 0.8 eV off."}, "notes": ["Charges from +1 to −1 were calculated, in a supercell of 48 atoms whose images lie 10.7 Å apart. There, at one mean-value k-point, away from Γ, VASP relaxed nine defect structures with PBEsol, and then, with r²SCAN+rVV10, the best at each charge that the defect held. A relaxation stops, often at its first step in the second functional, once it is predicted to gain under 4 meV more in the first or 8 meV in the second, and that gain is counted. One that runs out of steps may have up to 50 meV left. The size correction (after Kumagai and Oba) uses a static permittivity of 10.5 to 11.2 by axis, from our DFT code's perturbation theory with r²SCAN. That functional gives this crystal a direct gap of only 0.53 eV, so the permittivity is a rough one, from a coarse k-mesh that avoids the points of high symmetry.", "Only the nearest neighbours are listed, so longer bonds may be left out.", "The remaining notes are on the crystal's structure and ground state.", "r²SCAN+rVV10 puts Cu's and Ag's filled d levels too high, so such a compound's gap is typically 0.6 to 1.1 eV too narrow, and can close.", "With spin–orbit coupling a gap in r²SCAN+rVV10 is usually too narrow, so it needn't be nearer the real one than the gap without."], "caution": "Some of these results are doubtful; see the notes after them.", "values": {"host_band_gap_eV": 0.98, "stable_charges": [1, 0], "transition_levels": [{"charges": "+1/0", "above_valence_band_eV": 0.84, "below_conduction_band_eV": 0.13}], "formation_energy_with_fermi_level_at_valence_band_top_eV": {"+1": 0.34, "0": 1.19, "-1": 2.36}, "formation_energy_with_fermi_level_in_mid_gap_eV": 0.83, "growth_for_these_energies": {"favours_the_defect": "most", "chemical_potentials_from_elements_at_0_K_eV": {"Si": 0.0, "Ga": -0.83}, "in_equilibrium_with": ["the phases into which the crystal would decompose, in its place", "elemental Si", "solid AgGaTe₂ from the Materials Project", "solid Ag₂Te from the Materials Project", "solid AgGaSiTe₄ from our own calculations"]}, "unpaired_electrons": {"+1": 0, "0": 1}}, "structure": {"cell": {"a": 14.475, "b": 4.325, "c": 6.264, "beta": 115.54}, "sites": [["Ag", "2a", 0, 0, 0], ["Zn", "2a", 0.3327, 0, 0.3272], ["Ga", "2a", 0.6645, 0, 0.6748], ["Te", "2a", 0.1719, 0, 0.4286], ["Te", "2a", 0.4971, 0, 0.7254], ["Te", "2a", 0.8269, 0, 0.0819]], "relaxed_in": "r²SCAN+rVV10", "starting_structure": "a calculated one, made by putting other elements into a structure from the Materials Project or the Crystallography Open Database and relaxing it with the learned potential PET-OMat"}, "ground_state": {"method": "r²SCAN+rVV10", "program": "our DFT code", "energy_above_hull_meV_per_atom": 17, "magnetic_order": "none"}, "notes_on_the_results": {"notes": ["Aligned by the mean electrostatic potential, HSE06's valence-band top lies 0.27 eV below r²SCAN+rVV10's, and its conduction-band bottom 0.22 eV above r²SCAN+rVV10's, whose gap is 0.49 eV with the supercell's settings. These values leave out spin–orbit coupling, which narrows the ground state's gap by 0.11 eV. Unless it is said below, a deep level stays put while those edges move, so its depth changes by that edge's shift.", "No negative state was found to be stable in the gap (though the crossing (0/−1) lies only 0.20 eV inside the conduction band).", "At a charge of +1, it has 4 Te at 2.51 to 2.61 Å, where Ga had 4 Te at 2.58 to 2.69 Å. At a charge of 0, with one unpaired electron and 62% of the atoms' spin on one Si and two Te, it has 4 Te at 2.58 to 2.75 Å, where Ga had 4 Te at 2.58 to 2.69 Å.", "These energies put the crystal 17 meV per atom above its competing phases of other formulas, which is within the functional's error, so it is taken as level with them, which narrows the chemical potentials' range or fixes them.", "These further numbers aren't settled. At a charge of 0 the search for a trapped electron found one that is bound by 0.13 eV, but only 22% of it lies on its leading atom. The distortion that traps the electron costs 0.35 eV, so that its light would peak at 0.49 eV."]}, "run_times": {"this_property": ["Our DFT code, r²SCAN single point, 2 runs (6 atoms): 7 s (48 k-points) and 25 s (192 k-points) on 4 vCPUs (Intel Xeon).", "Our DFT code, r²SCAN single point with band energies, 3 runs (6 atoms, 135 k-points): from 12 s (bands at 4 k-points) to 43 s (bands at 204 k-points) on 4 vCPUs (Intel Xeon 6975P-C), summing to 71 s.", "Our DFT code, HSE06 single point with band energies (6 atoms, 100 k-points, bands at 3 k-points): 87 s on 16 vCPUs (AMD EPYC).", "Our DFT code, HSE06 single point (6 atoms, 100 k-points): 37 s on 16 vCPUs (AMD EPYC 9R45).", "Our DFT code, r²SCAN DFPT permittivity and Born charges with their ground state (6 atoms, 48 k-points): 2.8 min on 4 vCPUs (AMD EPYC 9R45).", "Our DFT code, r²SCAN DFPT Γ-point phonons with their ground state (6 atoms, 48 k-points): 9.1 min on 4 vCPUs (AMD EPYC 9R45).", "pydefect, finite-size charge corrections, 13 runs: 2 s each on 4 vCPUs (AMD EPYC), summing to 26 s.", "Its runs, timed or not, include those on the perfect crystal, and any on an element, but not those behind its hull of competing phases."]}}